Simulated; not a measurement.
{"formula": "MgIn2Al", "space_group": "I-4m2", "property": "Bader charges", "method": {"name": "r²SCAN, with Bader's analysis of the density", "program": "our DFT code", "known_error": "In our tests on over 100 crystals, our DFT code's and VASP's mean charges of an element differed by 0.01 e in the median, and by about 0.3 e at most, in perchlorates, where our DFT code's match a calculation with all the electrons."}, "notes": ["A Bader charge is not an oxidation state: in a salt it's usually smaller, and in an alloy it also counts how the atoms share the space.", "Our own script averages the atoms' charges, and gives any maximum of the density on a bond between two like atoms of a non-metal or metalloid to those atoms.", "Electrons between the atoms, as in an electride, count as an atom's unless the density has a maximum there."], "structure": {"cell": {"a": 4.358, "c": 9.237}, "sites": [["Mg", "2a", 0, 0, 0], ["In", "2b", 0, 0, 0.5], ["In", "2c", 0, 0.5, 0.25], ["Al", "2d", 0, 0.5, 0.75]], "relaxed_in": "r²SCAN", "starting_structure": "a calculated one from the Alexandria database"}, "values": {"mean_charges_e": {"Mg": 1.51, "In": -0.63, "Al": -0.24}, "mean_basin_volumes_Å3": {"Mg": 7.3, "In": 28.5, "Al": 23.4}}, "ground_state": {"method": "r²SCAN", "program": "our DFT code", "energy_above_hull_meV_per_atom": 111, "magnetic_order": "none"}, "run_times": {"this_property": ["Our DFT code, r²SCAN single point with Bader charges (4 atoms, 3,087 k-points): 42 s on 4 vCPUs (Intel Xeon)."]}}